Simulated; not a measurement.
{"step": "Ru(PhEt)(chd)* → Ru(cyclo[C(CHCH3)CHCHCHCHCH])(chd)* + H*", "covered_by": "O*, 12 in the cell, or 7.5 a nm²", "abbreviations": {"PhEt": "ethylbenzene, C8H10", "chd": "1,3-cyclohexadiene, C6H8"}, "face": "Ru(0001)", "about": "Part of a network of reactions for the thermal atomic layer deposition of Ru on itself. The slab was cut from the crystal at rev-vdW-DF2's lattice (a = 2.711, c = 4.276 Å), and is 6.4 Å thick, with its lowest 50% of atoms held. In rev-vdW-DF2's tests of this slab with Cl, CO and an adatom, a finer k-mesh than the energies' moved an energy of adsorption by up to 0.01 eV (0.5%), a wider cell (where the site was the same) by 0.01 eV (0.6%), and more held layers by 0.07 eV (3.3%), where the percentages are of those energies' mean size.", "method": "Plane-wave PAW DFT in our DFT code. rev-vdW-DF2 made the structures and vibrations, from starts that learned potentials proposed, and r²SCAN+rVV10, optB88-vdW and RPBE are single points on those structures. optB88-vdW is close kin to rev-vdW-DF2, so their agreement shows little. RPBE has no dispersion, so it binds large fragments too weakly, to the slab and to each other. A star marks what is adsorbed. Energies are electronic, with no zero-point energy unless they say so. PET-MAD ran with D3 dispersion. The slab is Ru100, with its lowest 50 atoms held, in a cell of 1.59 nm² by 27.5 Å, with a dipole correction. Its k-mesh is 2×2 shifted for structures and 3×3 shifted for energies, which are extrapolated from a Gaussian smearing of 0.2 eV. Each energy had a search for lower electronic states. rev-vdW-DF2's also tested for a magnet, and the other methods have spin only where it found one. In a bond or a structure the slab's atoms are marked (s) and the layer's (l), and z is from the slab's highest atom under the layer alone. Atoms count as bonded within 1.22 times the sum of their covalent radii plus 0.1 Å, and hollows of different stacking aren't told apart. Wavenumbers are with the slab held still, so by the reduced mass the stretch of a bond to one of its atoms is too low, by up to about half where that atom is much the lighter. The layer is held still too, so the stretch of a heavy atom's bond to one of its light atoms can be several times too low. The layer's copies are spectators, and whatever the equation names is added to them. Every structure has that same count, which stay whole on the slab but are arranged anew, and its energy is taken against the layer alone, as its own search arranged it, which needn't be the lowest way. What is added can squeeze the spectators into the rest of a small cell, which can cost more than on a wide face at this coverage. Only a metal atom that is added, bare or in a complex, may bond to spectators, and not if one of its ligands is their like. Any other bond to one counts as another species, and so as another step. Whether such a layer would form, or last at a process's temperature, isn't tested here. Each reactant and product is at its lowest found, in a cell of its own with the whole layer. But Ru(PhEt)(chd)* was sought by landing the free molecule, so a lower form may lie behind a barrier. A path may pass through such a form, and the values still count from the given one.", "the_layer_alone_in_rev-vdW-DF2": {"copies_by_their_bonds": {"O to 3 Ru": 12}}, "search": "The learned potential PET-MAD began 18 scans and 40 guesses with the bonds half made, tried tops in 64 further arrangements of the spectators, and refined the lowest. DFT tried 3 of its lowest paths, and a lower one may exist. Moves between sites, of the spectators too, are taken to be faster than the step.", "known_errors": ["Against 15 barriers of small molecules on Ru, Rh, Ir and NiAl, derived from measurements (three are those of functionals that match molecular beams, one of them RPBE), the mean absolute error was 0.41 eV (46% of the mean size) in rev-vdW-DF2, 0.50 (55%) in r²SCAN+rVV10, 0.35 (39%) in optB88-vdW and 0.16 (18%) in RPBE. On average rev-vdW-DF2 put the 7 from the gas 0.56 eV (77%) too low, the 5 splittings on the surface 0.29 eV (31%) too low and the 3 recombinations 0.28 eV (22%) too high. In rev-vdW-DF2, 29 differences between them of over 0.2 eV (0.87 on average) were 58% off, and 86% had the right sign. So rev-vdW-DF2 missed our pass mark (0.2 eV and 25%, with differences under 50% off and 85% right in sign). RPBE met it. Trends between faces are barely tested. No measured case had a halogen, a precursor or a large ligand, or was on Mo or a silicide.", "In all 26 whole reactions that were checked against tabulated enthalpies (of metal halides, carbonyls and RuO₄), all four methods put the way from the gaseous precursor to the film too far uphill, by a mean 1.6 to 1.9 eV a molecule (47% to 57% of the mean size). Their spread doesn't show this error, and how it's shared among the steps is unknown.", "That check is of clean faces. Among spectators only two values were checked, water's binding among O on Ru and CO's barrier to burning among O on Rh (with 0.44 of a layer, against the measured 0.5), and the mean absolute error was 0.18 eV (20% of the mean size) in rev-vdW-DF2, 0.33 (37%) in r²SCAN+rVV10, 0.18 (21%) in optB88-vdW and 0.27 (30%) in RPBE. These are too few for a pass.", "A lower arrangement may exist. A fragment that is no step's reactant has seldom had such a start.", "Of 161 random states and tops on covered faces, a search twice as long from another seed found one lower by over 0.1 eV for 29 (18%), by 1.12 eV at most, and only a higher one for 25. It found one for 1 of the 2 that had none.", "In 14 random cases with no spin in the narrower cells, VASP's r²SCAN+rVV10 gave the saddles' heights over their two ends within 0.008 eV of this program's on average (1.0% of their mean size), and 0.04 eV at worst."], "outcome": "The top is a saddle that was converged on DFT's forces, with a negative curvature along its mode. DFT relaxations from its two sides gave the structures before and after it. Those could stop at 0.05 eV/Å, so either may be a shelf and no true minimum.", "top_above_the_reactants_eV": {"covered": {"rev-vdW-DF2": 0.35, "r²SCAN+rVV10": 0.35, "optB88-vdW": 0.45, "RPBE": 0.56, "range": "0.21 eV, 49% of their mean size (0.10 eV without RPBE)"}, "clean": {"rev-vdW-DF2": 0.29, "r²SCAN+rVV10": 0.29, "optB88-vdW": 0.37, "RPBE": 0.45}}, "top_above_the_free_molecule_eV": {"covered": {"rev-vdW-DF2": -1.17, "r²SCAN+rVV10": -1.58, "optB88-vdW": -1.05, "RPBE": 1.51, "range": "3.09 eV, 233% of their mean size (0.53 eV without RPBE)", "signs": "differ, but only by RPBE's"}, "clean": {"rev-vdW-DF2": -1.66, "r²SCAN+rVV10": -2.1, "optB88-vdW": -1.48, "RPBE": 0.84}}, "rise_of_the_top_from_the_clean_face_eV": {"rev-vdW-DF2": 0.49, "r²SCAN+rVV10": 0.52, "optB88-vdW": 0.43, "RPBE": 0.67, "range": "0.24 eV, 45% of their mean size (0.09 eV without RPBE)", "signs": "agree"}, "rates": {"about": "By transition-state theory, at kT/h over the highest in free energy of the top and the two sides, with no tunnelling, diffusion or count of equivalent paths. Where two fragments meet, a constant is per site, and is to be multiplied by both coverages. The adsorbate's atoms vibrate harmonically on a rigid slab, with imaginary modes and those under 50 cm⁻¹ raised to that, which understates the entropy of what is loosely bound. They leave out the layer's own vibrations and the entropy of its arrangements. The products apart have no energy here, so no rise to them is counted.", "°C": [200, 300, 400], "forward": {"rev-vdW-DF2_zero_point_change_to_the_top_eV": -0.11, "rev-vdW-DF2_prefactor_over_the_top_at_300_°C_per_s": "3.0e+12", "log10_rate_constant_per_s": {"rev-vdW-DF2": [9.9, 10.4, 10.7], "r²SCAN+rVV10": [9.9, 10.4, 10.8], "optB88-vdW": [8.9, 9.6, 10.0], "RPBE": [7.6, 8.5, 9.2], "range": [2.3, 1.9, 1.6], "range_without_RPBE": [1.0, 0.8, 0.8]}}, "from_the_gas": {"about": "Of an ideal gas that is trapped at every collision, and then either leaves or takes this step, on 15 sites a nm². It assumes a free way to where the path begins, which may be a ready hole in the layer, so the real chance may be orders of magnitude lower.", "collisions_per_site_and_s_at_10_Pa": [4800.0, 4300.0, 4000.0], "log10_chance_per_collision_if_the_way_in_is_free": {"rev-vdW-DF2": [0.0, 0.0, 0.0], "r²SCAN+rVV10": [0.0, 0.0, 0.0], "optB88-vdW": [0.0, 0.0, 0.0], "RPBE": [-21.1, -18.4, -16.4], "range": [21.1, 18.4, 16.4], "range_without_RPBE": [0.0, 0.0, 0.0]}}}, "in_rev-vdW-DF2": {"apart": {"Ru(PhEt)(chd)*": "C to 1 Ru (×3)"}, "along_the_path": {"before": {"eV_against_the_top_on_the_structures_mesh": -0.26, "parting_C6–H8_Å": 1.14, "bonded": "H to 1 Ru; C to 1 Ru (×3)"}, "top": {"eV_against_the_top_on_the_structures_mesh": 0.0, "parting_C6–H8_Å": 1.49, "bonded": "C to 1 Ru (×4); H to 1 Ru"}, "after": {"eV_against_the_top_on_the_structures_mesh": -0.42, "parting_C6–H8_Å": 2.25, "bonded": "C to 1 Ru (×4); H to 3 Ru"}}, "at_the_top": {"bonds_to_the_slab_Å": {"C6–Ru(s)": [2.35], "H8–Ru(s)": [1.68], "C10–Ru(s)": [2.26], "C14–Ru(s)": [2.31], "C18–Ru(s)": [2.25]}, "own_bonds_Å": {"C2–C6": 1.52, "Ru1–C9": 2.36, "C6–C9": 1.48, "Ru1–C10": 2.33, "C9–C10": 1.47, "Ru1–C12": 2.1, "C10–C12": 1.46, "Ru1–C14": 2.29, "C12–C14": 1.46, "Ru1–C16": 2.25, "C14–C16": 1.45, "Ru1–C18": 2.33, "C9–C18": 1.47, "C16–C18": 1.46, "Ru1–C20": 2.13, "Ru1–C22": 2.13, "C20–C22": 1.43, "Ru1–C24": 2.14, "C22–C24": 1.43, "C24–C26": 1.52, "C26–C29": 1.54, "Ru1–C32": 2.15, "C20–C32": 1.44, "C29–C32": 1.52}, "bader_charge_e": 0.14, "bader_charges_e": {"Ru1": 0.65, "C2": 0.02, "C6": -0.09, "C9": -0.1, "C10": -0.18, "C12": -0.1, "C14": -0.16, "C16": -0.15, "C18": -0.2, "C20": -0.1, "C22": -0.09, "C24": -0.1, "C26": 0.06, "C29": 0.06, "C32": -0.11}, "work_function_eV": {"the_layer_alone": 6.06, "with_it": 4.44}, "wavenumbers_cm-1": "851i 37 43 63 75 92 100 101 138 147 177 185 221 225 248 284 297 369 373 387 405 414 429 445 469 508 515 538 562 575 585 610 719 777 804 818 826 831 849 857 868 895 901 907 922 925 940 951 957 987 995 1004 1012 1041 1056 1084 1096 1101 1121 1125 1157 1163 1218 1226 1244 1278 1300 1308 1314 1347 1361 1366 1372 1382 1389 1411 1417 1431 1440 1440 1451 1805 2904 2917 2942 2955 2971 2977 3009 3016 3028 3036 3055 3062 3068 3070 3079 3081 3084", "to_the_nearest_spectators_Å": ["H19–O(l) 2.45", "H11–O(l) 2.48", "H17–O(l) 2.48"], "structure_Å": "Ru1 0.00 0.00 3.95; C2 1.11 -3.58 3.12; H3 2.11 -3.38 2.71; H4 1.07 -3.17 4.15; H5 0.99 -4.67 3.18; C6 -0.01 -2.97 2.29; H7 -1.00 -3.28 2.64; H8 0.00 -4.06 1.29; C9 0.00 -1.50 2.12; C10 -1.27 -0.76 2.15; H11 -2.17 -1.32 2.43; C12 -1.26 0.68 2.41; H13 -2.21 1.19 2.57; C14 -0.05 1.46 2.18; H15 -0.04 2.51 2.46; C16 1.21 0.72 2.20; H17 2.14 1.27 2.38; C18 1.26 -0.73 2.13; H19 2.19 -1.23 2.40; C20 -1.15 -0.06 5.74; H21 -2.24 -0.04 5.70; C22 -0.38 1.14 5.71; H23 -0.87 2.12 5.63; C24 1.03 0.97 5.56; H25 1.62 1.86 5.32; C26 1.77 -0.11 6.33; H27 2.07 0.28 7.32; H28 2.71 -0.34 5.80; C29 0.91 -1.38 6.48; H30 0.63 -1.55 7.53; H31 1.48 -2.27 6.16; C32 -0.37 -1.27 5.65; H33 -0.92 -2.20 5.50; Ru(s) 0.08 -3.05 -0.06; Ru(s) -1.32 -0.69 -0.11; Ru(s) 0.05 1.63 -0.11; Ru(s) 1.41 -0.68 -0.12; O(l) 4.00 -2.31 1.16; O(l) -4.06 -2.30 1.17; O(l) 4.01 2.40 1.22"}}, "notes": ["In RPBE the reactant lies above the free molecule at this structure, so barriers and rates from that state mean little there."], "doubts": ["The barrier to getting through the layer from the gas has no estimate here, and may be what limits this step."], "run_times": ["a search for a fragment's layers with the learned potential PET-MAD (137 atoms): 3,325 s on 16 vCPUs (AMD EPYC).", "anneals by molecular dynamics, and relaxations with a learned potential, and not DFT (112 atoms): 113 s on one shared H100.", "relaxations with a learned potential, and not DFT (112 atoms): 1 s on one shared H100.", "rev-vdW-DF2 relaxation of a slab in our DFT code, 4 runs (112 atoms): 83 to 99 s each on 16 vCPUs (AMD EPYC).", "rev-vdW-DF2 single point on a slab in our DFT code, with a search for lower electronic states, 4 runs (112 to 145 atoms): 66 to 1,386 s each on 16 vCPUs (AMD EPYC, Intel Xeon).", "a search for a fragment's poses with the learned potential PET-MAD (133 atoms): 677 s on 16 vCPUs (AMD EPYC).", "a search for a step's saddles with the learned potential PET-MAD, 2 runs (133 to 145 atoms): 1,839 to 2,192 s each on 16 vCPUs (AMD EPYC, Intel Xeon).", "a search for a fragment's poses among spectators with the learned potential PET-MAD (145 atoms): 494 s on 16 vCPUs (AMD EPYC).", "rev-vdW-DF2 search for a saddle and its ends in our DFT code, with the learned potential PET-MAD choosing the steps (145 atoms): 2,536 s on 16 vCPUs (AMD EPYC).", "r²SCAN+rVV10 single point on a slab in our DFT code, with a search for lower electronic states, 2 runs (112 to 145 atoms): 411 to 606 s each on 16 vCPUs (AMD EPYC, Intel Xeon).", "optB88-vdW single point on a slab in our DFT code, with a search for lower electronic states, 2 runs (112 to 145 atoms): 93 to 152 s each on 16 vCPUs (AMD EPYC).", "RPBE single point on a slab in our DFT code, with a search for lower electronic states, 2 runs (112 to 145 atoms): 111 to 161 s each on 16 vCPUs (AMD EPYC, Intel Xeon).", "rev-vdW-DF2 force constants of an adsorbate by finite differences in our DFT code, 6 runs (145 atoms): 1,459 to 6,661 s each on 16 vCPUs (AMD EPYC, Intel Xeon)."]}